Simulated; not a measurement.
{"formula": "Gd3CdAlS7", "space_group": "P6_3", "property": "Raman spectrum", "method": {"name": "harmonic modes at Γ, from force constants by displacements in r²SCAN, and Born charges and Raman tensors by perturbation theory in PBEsol, with Placzek's formula for a powder's areas at 532 nm and 300 K, off resonance", "program": "The DFT code, with our own scripts for the modes, their symmetries and their areas", "known_error": "In our tests on 11 magnets with a gap, ten of them with a U, half of 62 measured Raman lines were met within 1.2%, and nine in ten within 3.8%."}, "notes": ["Strongest means of largest area. Widths aren't calculated, and a narrow line may stand taller.", "At third order the DFT code takes a magnet only in a GGA without a U, whose gap is usually far too narrow, and the response may then be several times too large. So the lines' areas, the permittivity and any longitudinal frequency are unsettled, and nothing that rests on them counts as a value.", "Only a few kinds of bond are examined in naming a mode's motion, so it may also stretch others.", "The magnetic order has less symmetry than the atoms, and the modes are averaged over its domains, so any splitting that it causes is left out.", "Scattering by magnons is left out.", "The remaining notes are on the crystal's structure and ground state.", "The gap in r²SCAN is typically 20 to 30% too narrow, by our tests.", "r²SCAN can choose the wrong magnetic order, or give one to a crystal that really has none."], "caution": "Some of these results are doubtful; see the notes after them.", "values": {"lines_allowed_by_symmetry": 34, "strongest_line_cm-1": null, "strongest_line_percent_of_area": null, "strongest_line_efficiency_1e-9_per_cm_per_sr": null, "total_efficiency_1e-9_per_cm_per_sr": null, "lines": [{"frequency_cm-1": 46, "symmetry": "A", "area_percent_of_strongest": null, "kinetic_energy_and_motion": "Gd 90%"}, {"frequency_cm-1": 67, "symmetry": "E2", "area_percent_of_strongest": null, "kinetic_energy_and_motion": "Gd 84%"}, {"frequency_cm-1": 73, "symmetry": "E1", "area_percent_of_strongest": null, "kinetic_energy_and_motion": "Gd 74%, Cd 21%"}, {"frequency_cm-1": 75, "symmetry": "A", "area_percent_of_strongest": null, "kinetic_energy_and_motion": "Cd 74%, Gd 16%"}, {"frequency_cm-1": 79, "symmetry": "E1", "area_percent_of_strongest": null, "kinetic_energy_and_motion": "Gd 76%, Cd 17%"}, {"frequency_cm-1": 80, "symmetry": "E2", "area_percent_of_strongest": null, "kinetic_energy_and_motion": "Cd 50%, Gd 42%"}, {"frequency_cm-1": 86, "symmetry": "E2", "area_percent_of_strongest": null, "kinetic_energy_and_motion": "Gd 82%"}, {"frequency_cm-1": 99, "symmetry": "E2", "area_percent_of_strongest": null, "kinetic_energy_and_motion": "Gd 61%, Cd 27%"}, {"frequency_cm-1": 113, "symmetry": "E1", "area_percent_of_strongest": null, "kinetic_energy_and_motion": "Gd 39%, Cd 29%, S 26%"}, {"frequency_cm-1": 135, "symmetry": "A", "area_percent_of_strongest": null, "kinetic_energy_and_motion": "Gd 57%, S 36%"}, {"frequency_cm-1": 137, "symmetry": "E1", "area_percent_of_strongest": null, "kinetic_energy_and_motion": "S 47%, Gd 32%, Al 21%"}, {"frequency_cm-1": 145, "symmetry": "E2", "area_percent_of_strongest": null, "kinetic_energy_and_motion": "S 57%, Al 33%; shifts AlS₄ groups"}, {"frequency_cm-1": 160, "symmetry": "A", "area_percent_of_strongest": null, "kinetic_energy_and_motion": "S 70%, Gd 24%; stretches Gd–S"}, {"frequency_cm-1": 172, "symmetry": "A", "area_percent_of_strongest": null, "kinetic_energy_and_motion": "S 52%, Gd 43%; stretches Gd–S"}, {"frequency_cm-1": 174, "symmetry": "E1", "area_percent_of_strongest": null, "kinetic_energy_and_motion": "S 88%; stretches Gd–S"}, {"frequency_cm-1": 190, "symmetry": "E2", "area_percent_of_strongest": null, "kinetic_energy_and_motion": "S 92%; stretches Gd–S"}, {"frequency_cm-1": 199, "symmetry": "A", "area_percent_of_strongest": null, "kinetic_energy_and_motion": "S 93%; stretches Gd–S"}, {"frequency_cm-1": 199, "symmetry": "E2", "area_percent_of_strongest": null, "kinetic_energy_and_motion": "S 93%; stretches Gd–S"}, {"frequency_cm-1": 202, "symmetry": "E1", "area_percent_of_strongest": null, "kinetic_energy_and_motion": "S 85%; stretches Gd–S"}, {"frequency_cm-1": 204, "symmetry": "A", "area_percent_of_strongest": null, "kinetic_energy_and_motion": "S 86%; turns AlS₄ groups"}, {"frequency_cm-1": 217, "symmetry": "E1", "area_percent_of_strongest": null, "kinetic_energy_and_motion": "S 91%; stretches Gd–S"}, {"frequency_cm-1": 223, "symmetry": "E2", "area_percent_of_strongest": null, "kinetic_energy_and_motion": "S 93%; stretches Gd–S"}, {"frequency_cm-1": 230, "symmetry": "E1", "area_percent_of_strongest": null, "kinetic_energy_and_motion": "S 96%; stretches Gd–S"}, {"frequency_cm-1": 230, "symmetry": "E2", "area_percent_of_strongest": null, "kinetic_energy_and_motion": "S 94%; bends AlS₄ groups"}, {"frequency_cm-1": 254, "symmetry": "E1", "area_percent_of_strongest": null, "kinetic_energy_and_motion": "S 93%; stretches Gd–S and Cd–S"}, {"frequency_cm-1": 257, "symmetry": "E2", "area_percent_of_strongest": null, "kinetic_energy_and_motion": "S 96%; stretches Gd–S"}, {"frequency_cm-1": 266, "symmetry": "A", "area_percent_of_strongest": null, "kinetic_energy_and_motion": "S 83%, Al 17%; bends AlS₄ groups"}, {"frequency_cm-1": 272, "symmetry": "E2", "area_percent_of_strongest": null, "kinetic_energy_and_motion": "S 97%; stretches Gd–S"}, {"frequency_cm-1": 289, "symmetry": "A", "area_percent_of_strongest": null, "kinetic_energy_and_motion": "S 95%; stretches Cd–S"}, {"frequency_cm-1": 293, "symmetry": "E1", "area_percent_of_strongest": null, "kinetic_energy_and_motion": "S 92%; stretches Gd–S"}, {"frequency_cm-1": 351, "symmetry": "A", "area_percent_of_strongest": null, "kinetic_energy_and_motion": "S 100%; stretches Al–S symmetrically"}, {"frequency_cm-1": 426, "symmetry": "E1", "area_percent_of_strongest": null, "kinetic_energy_and_motion": "Al 56%, S 44%; stretches Al–S antisymmetrically"}, {"frequency_cm-1": 440, "symmetry": "E2", "area_percent_of_strongest": null, "kinetic_energy_and_motion": "Al 56%, S 43%; stretches Al–S antisymmetrically"}, {"frequency_cm-1": 457, "symmetry": "A", "area_percent_of_strongest": null, "kinetic_energy_and_motion": "Al 61%, S 39%; stretches Al–S antisymmetrically"}], "optical_modes_by_where_symmetry_allows_them": {"Raman": "12E2", "Raman and infrared": "11A + 11E1", "neither Raman nor infrared": "12B"}, "mean_electronic_permittivity_in_PBEsol": null}, "structure": {"cell": {"a": 9.806, "c": 6.263}, "sites": [["Gd", "6c", 0.1525, 0.3818, 0], ["Cd", "2a", 0, 0, 0.316], ["Al", "2b", "1/3", "2/3", 0.4234], ["S", "2b", "1/3", "2/3", 0.7835], ["S", "6c", 0.0957, 0.5734, 0.2683], ["S", "6c", 0.1104, 0.2556, 0.5837]], "relaxed_in": "r²SCAN", "starting_structure": "a calculated one from the Materials Project"}, "ground_state": {"method": "r²SCAN", "program": "dft", "energy_above_hull_meV_per_atom": 46, "magnetic_order": "antiferromagnetic", "kind_of_order_is_decided_in_this_method": false}, "notes_on_the_results": {"notes": ["Its lines under 50 cm⁻¹ aren't counted among the strongest, in the shares or in the efficiencies. They lie close to the laser's own line, and their areas go nearly as the inverse square of an unsure frequency. As calculated, and in percent of the strongest line above 50 cm⁻¹, the area is 2 at 46 cm⁻¹.", "By the unsettled areas, the line of largest area above 50 cm⁻¹, at 160 cm⁻¹ and of symmetry A, has an efficiency of 505 × 10⁻⁹ per cm and steradian, and 13% of the area of all the transverse lines above 50 cm⁻¹. Together, they have 4021 × 10⁻⁹ per cm and steradian.", "In the vibration at 160 cm⁻¹, with the largest move of an atom taken as 0.1 Å, the first-order changes of length include −0.06 to +0.10 Å for Gd–S (2.78 to 3.05 Å long, and changing most at 2.87).", "For the three strongest lines above 50 cm⁻¹ by the unsettled areas, the sites with at least 15% of the kinetic energy are: S2 (52%) and Gd (24%) in the A line at 160 cm⁻¹; S3 (84%) in the A line at 199 cm⁻¹; Gd (57%) and S3 (34%) in the A line at 135 cm⁻¹. An element's sites are numbered in the structure's order.", "With a least direct gap of only 1.42 eV in PBEsol, the Raman strengths are rough, and in our test a gap of 1.2 eV gave ZnO the wrong strongest line. They grow fast as a gap narrows, so any error in the gap shows in them, and a laser of 2.33 eV that is near the real gap, or above it, gives other strengths, by resonance.", "Polar modes are given at their transverse frequencies, with only the Raman area that is scattered within about 15 cm⁻¹ of those. Their longitudinal and oblique waves scatter at other frequencies, up to 474 cm⁻¹, and are left out of the lines, the total and the shares.", "A separate calculation of its harmonic spectrum, by frozen waves, found no imaginary mode at its own wavevectors.", "The remaining notes are on the crystal's structure and ground state.", "The magnetic order is undecided, since the lowest states are too close to rank with confidence."]}, "run_times": {"this_property": ["r²SCAN finite-difference Γ-point phonons with their ground state (24 atoms, 45 k-points, spin-polarised): 62 min on 16 vCPUs (AMD EPYC).", "PBEsol single point, 4 runs (24 atoms, spin-polarised): from 31 s (36 k-points) to 86 s (96 k-points) on 16 vCPUs (Intel Xeon), summing to 3.6 min.", "PBEsol DFPT Raman tensors and χ⁽²⁾ with their ground state (24 atoms, 36 k-points, 6×6×6 k-mesh for the field's response in a reduced basis, spin-polarised): 97 min on 32 vCPUs (AMD EPYC).", "PBEsol DFPT permittivity and Born charges with their ground state (24 atoms, 45 k-points, further k-points of its own for the field's response, spin-polarised): 6.4 min on 16 vCPUs (Intel Xeon).", "PBEsol single point with band energies, 3 runs (24 atoms, 96 k-points, spin-polarised): from 46 s (bands at 21 k-points) to 94 s (bands at 166 k-points) on 16 vCPUs (AMD EPYC), summing to 3.7 min.", "Together these used 72 vCPU-hours."]}}